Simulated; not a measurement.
{"formula": "NaGdO2", "space_group": "I4_1/amd", "property": "lattice thermal conductivity", "of": {"temperature_K": 600}, "method": {"name": "the phonons' Boltzmann equation with three-phonon, four-phonon and isotope scattering but none by spins, and wave-like tunnelling between branches, on forces from r²SCAN", "program": "The DFT code, phono3py 4.13 and FourPhonon 1.3, with our own scripts for the force constants", "known_error": "In our test of r²SCAN near 300 K on 7 crystals with such strongly damped phonons, it was typically a factor of 1.4 from the measured value, and mostly too low. None of those was a metal or a magnet, or held hydrogen."}, "notes": ["The conductivity is a mean over directions, for the perfect lattice as it is at 0 K, whether or not that survives to this temperature.", "The force constants were fitted to the forces in 90 randomly displaced supercells, with Born charges found by perturbation theory with PBEsol, on the crystal as relaxed in that.", "The forces are those of the antiferromagnetic state that was calculated, at 0 K. Heat that the spins carry is left out, and so is their scattering of phonons. That scattering would lower the lattice's part, above all where the spins are disordered. In our test at 300 K, MnF₂, MnO and MnTe, and NiO and Fe₂O₃ with a U, came out at 0.7 to 1.4 times their measured conductivities, but Cr₂O₃ at 3.4 times.", "The strongest bonds set the cubic forces' share, which says little of a loosely held atom.", "The carriers' medians are weighted by the heat that each mode carries, and that of the free path needn't be the product of the other two. These medians follow whichever modes still carry the heat, so more scattering can raise them.", "Branches are counted from the lowest at each wavevector.", "The phonons' mesh has 1,210 wavevectors, and a listed mode's share of the heat is that of all its equivalent wavevectors together. The modes nearest Γ also stand for the longer waves that the mesh misses, so their shares, and those of the lowest frequencies, depend on the mesh. The four-phonon rates are sampled at random, so the lifetime and share of a mode that is scattered mostly that way can be far off.", "Tunnelling between branches is in the conductivity, and is left out of the shares of the heat and of the medians.", "The heat capacity and the diffusivity too are the vibrations' alone.", "Wavevectors q are in the reciprocal axes of the conventional cell.", "The remaining notes are on the crystal's structure and ground state.", "The gap in r²SCAN is typically 20 to 30% too narrow, by our tests.", "r²SCAN can choose the wrong magnetic order, or give one to a crystal that really has none."], "caution": "Some of these results are doubtful; see the notes after them.", "structure": {"origin_choice": 2, "cell": {"a": 4.652, "c": 10.472}, "sites": [["Na", "4a", 0, 0.75, 0.125], ["Gd", "4b", 0, 0.25, 0.375], ["O", "8e", 0, 0.25, 0.153]], "relaxed_in": "r²SCAN", "starting_structure": "a measured one from the Crystallography Open Database"}, "values": {"conductivity_W_per_m_K": 2.8, "conductivity_by_axis_W_per_m_K": {"a": 3.0, "b": 3.0, "c": 2.5}, "isotopically_pure_conductivity_W_per_m_K": 2.8, "conductivity_in_100_nm_grains_W_per_m_K": 2.0, "conductivity_by_axis_within_one_100_nm_grain_W_per_m_K": {"a": 2.0, "b": 2.0, "c": 1.9}, "frequency_below_which_heat_is_carried_in_100_nm_grains_cm-1": {"50%": 80, "90%": 316}, "percent_of_heat_by_the_lowest_three_branches_in_100_nm_grains": 56, "lattice_thermal_diffusivity_mm2_per_s": 1.0, "isochoric_heat_capacity_MJ_per_m3_K": 2.81, "heat_carriers": {"median_free_path_nm": 33, "median_speed_km_per_s": 2.9, "median_lifetime_ps": 11, "percent_of_heat_capacity_that_carries_half_the_heat": 0.32}, "frequency_below_which_heat_is_carried_cm-1": {"50%": 48, "90%": 253}, "percent_of_heat_by_frequency_cm-1": {"0 to 50": 52, "50 to 100": 20, "100 to 150": 9, "150 to 200": 3, "200 to 250": 6, "250 to 300": 3, "300 to 350": 4, "over 350": 4}, "percent_of_heat_by_branch": {"1": 9, "2": 49, "3": 13, "4": 3, "5": 2, "6": 2, "7 to 24": 22}, "modes_that_carry_the_most_heat": [{"branch": 2, "at": "q = (1/11, 0, 0)", "equivalent_wavevectors": 4, "frequency_cm-1": 22, "speed_km_per_s": 3.3, "lifetime_ps": 170, "percent_of_heat": 17.4}, {"branch": 2, "at": "q = (2/11, 0, 1/5)", "equivalent_wavevectors": 8, "frequency_cm-1": 46, "speed_km_per_s": 2.9, "lifetime_ps": 36, "percent_of_heat": 4.0}, {"branch": 2, "at": "q = (1/11, 0, 1/5)", "equivalent_wavevectors": 8, "frequency_cm-1": 29, "speed_km_per_s": 3.1, "lifetime_ps": 24, "percent_of_heat": 3.8}, {"branch": 2, "at": "q = (1/11, 1/11, 0)", "equivalent_wavevectors": 4, "frequency_cm-1": 28, "speed_km_per_s": 3.0, "lifetime_ps": 45, "percent_of_heat": 3.4}, {"branch": 2, "at": "q = (0, 0, 1/5)", "equivalent_wavevectors": 2, "frequency_cm-1": 20, "speed_km_per_s": 3.0, "lifetime_ps": 70, "percent_of_heat": 3.0}, {"branch": 1, "at": "q = (0, 0, 1/5)", "equivalent_wavevectors": 2, "frequency_cm-1": 20, "speed_km_per_s": 3.0, "lifetime_ps": 70, "percent_of_heat": 3.0}, {"branch": 2, "at": "q = (2/11, 0, 0)", "equivalent_wavevectors": 4, "frequency_cm-1": 42, "speed_km_per_s": 3.0, "lifetime_ps": 51, "percent_of_heat": 3.0}, {"branch": 3, "at": "q = (1/11, 0, 1/5)", "equivalent_wavevectors": 8, "frequency_cm-1": 48, "speed_km_per_s": 5.1, "lifetime_ps": 5.2, "percent_of_heat": 2.2}], "heat_capacity_weighted_anharmonic_linewidth_percent_of_frequency": 7.3, "that_linewidth_without_four_phonon_scattering_percent": 4.0, "cubic_forces_at_classical_thermal_displacements_percent_of_harmonic": 22, "four_phonon_percent_of_heat_carrying_phonons_scattering": 29, "tunnelling_percent_of_conductivity": 16}, "ground_state": {"method": "r²SCAN", "program": "dft", "energy_above_hull_meV_per_atom": 0, "magnetic_order": "antiferromagnetic"}, "notes_on_the_results": {"notes": ["The conductivity would be 71% higher without four-phonon scattering, and unchanged in the relaxation-time approximation. The rise without four-phonon scattering is more than those collisions' share suggests, partly since it rests on modes with little other scattering, which are sampled coarsely.", "Our own correction for the longest sound waves, which phono3py's mesh samples poorly, gives 14% of the conductivity.", "The grains' walls are taken to scatter every phonon. The conductivity in grains includes 0.46 W/(m K) of tunnelling, which was calculated again with the walls' scattering added to the modes' widths. The values by axis within one grain include tunnelling.", "Tunnelling isn't calculated again for the mean values without four-phonon scattering and with one isotope of each element, but is held at 0.45 W/(m K).", "By the fitted force constants, the lowest optical mode at Γ is 78 cm⁻¹, moving the atoms mostly along c, with 87% of its kinetic energy on Na; and the lowest mode of the waves that double the cell, at q = (1/2, 0, 1/2), is 64 cm⁻¹, moving the atoms mostly along c, with 65% of its kinetic energy on Gd and 28% on Na. A mode can be low because its atoms are heavy, so these shares needn't show which atom is held most loosely.", "At 600 K its phonons are strongly damped. Heat then also shifts their frequencies, which is left out, and can change the value by a third or more.", "A separate calculation of its harmonic spectrum, by frozen waves, found no imaginary mode at its own wavevectors."]}, "run_times": {"this_property": ["Drawing of randomly displaced supercells: 1 s on 4 vCPUs (AMD EPYC).", "r²SCAN single point, 48 runs (spin-polarised): from 12 s (24 atoms, 18 k-points) to 21 s (40 atoms, 6 k-points) on 16 vCPUs, summing to 13 min.", "r²SCAN single point, 46 runs (spin-polarised): from 19 s (24 atoms, 2×2×2 k-mesh) to 39 s (40 atoms, 4 k-points) on 4 vCPUs (AMD EPYC), summing to 22 min.", "PBEsol single point, 2 runs (8 atoms, spin-polarised): 7 s (75 k-points) and 17 s (400 k-points) on 4 vCPUs (AMD EPYC).", "PBEsol relaxation (8 atoms, 75 k-points, spin-polarised, 6 steps): 11 s on 4 vCPUs (AMD EPYC).", "PBEsol single point with band energies, 4 runs (8 atoms, 400 k-points, spin-polarised): from 17 s (bands at 21 k-points) to 23 s (bands at 60 k-points) on 4 vCPUs (AMD EPYC), summing to 74 s.", "PBEsol DFPT permittivity and Born charges with their ground state (8 atoms, 75 k-points, 144-point k-mesh for the field's response in a reduced basis, 672-point k-mesh for the sum of the electric susceptibility, spin-polarised): 2.4 min on 4 vCPUs (AMD EPYC).", "phono3py and FourPhonon, phonon Boltzmann transport with three-phonon scattering and randomly sampled four-phonon processes, after a fit of force constants to given forces (8 atoms, 1,210 three-phonon q-points): 2.4 min on 16 vCPUs (Intel Xeon).", "Together these used 5.8 vCPU-hours."]}}